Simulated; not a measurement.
{"formula": "Mn3Al9Si", "space_group": "P6_3/mmc", "property": "dilute substitutional solute", "of": {"solute": "P"}, "method": {"name": "r²SCAN supercell, relaxed in a fixed cell and corrected for its strain", "program": "dft", "known_error": "In pure non-magnetic metals, plain r²SCAN missed 22 measured heats of solution by 0.13 eV on average and up to 0.5, 32 changes of volume by 0.6 Å³ and up to 3.8, with transition metals' the worst, and 18 bindings with a vacancy by 0.07 eV and up to 0.2, and all three heats at saturation were 0.3 to 0.7 eV too high; no compound was checked; no magnet was checked in this functional."}, "notes": ["One atom of P took the place of one of Si or Al or Mn in a ferromagnetic supercell of 78 atoms that repeats every 10.7 Å, and the atoms were relaxed in the fixed cell. Each of four unlike sites was calculated.", "An element's sites are numbered in the order in which the structure lists them.", "The remaining notes are on the crystal's structure and ground state.", "r²SCAN can give a metal moments that are too large, or that the real one lacks, and can choose the wrong order."], "values": {"replaces": "Si", "heat_of_solution_from_its_element_eV": -0.17, "chemical_potential_of_the_replaced_atom_for_that_heat_from_its_element_eV": -0.37, "heat_of_solution_at_saturation_eV": 1.22, "change_of_volume_Å3_per_solute_atom": -2.9}, "structure": {"cell": {"a": 7.47, "c": 7.677}, "sites": [["Mn", "6h", 0.1166, 0.2332, 0.25], ["Al", "6h", 0.4574, 0.9148, 0.25], ["Al", "12k", 0.2026, 0.4052, 0.562], ["Si", "2a", 0, 0, 0]], "relaxed_in": "r²SCAN", "starting_structure": "a calculated one from the Materials Project"}, "ground_state": {"method": "r²SCAN", "program": "dft", "energy_above_hull_meV_per_atom": 0, "magnetic_order": "ferromagnetic"}, "notes_on_the_results": {"notes": ["Its heat of solution on Si is −0.17 eV, counted from black P (space group Cmce; measured enthalpies usually start from red P or else from white P, which lies higher), so dissolving it gives off heat. That is for the growth of the host that favours the solute most, with a chemical potential, counted from the element at 0 K, of −0.37 eV for Si, in equilibrium with solid Mn₃Al₁₀ from the Materials Project and solid Mn₃Al₅ from Alexandria. The heat would be 0.23 eV on Al1, 0.64 eV on Al2 and 1.30 eV on Mn, in the growth that favours each. So those differences needn't be site preferences. The P prefers the site of Si to that of Al1 by 0.42 eV where the host is grown poorest in Si, the site of Si to that of Al1 by 0.30 eV where it is poorest in Al, and the site of Si to that of Al1 by 0.15 eV where it is poorest in Mn. At saturation the heat on Si is 1.22 eV, with chemical potentials, counted from the elements at 0 K, of −1.39 eV for P and −0.37 eV for Si, in equilibrium with solid Mn₃Al₁₀ from the Materials Project, solid AlP from the Materials Project and solid Mn₃Al₅ from Alexandria. That heat depends on how stable solid Mn₃Al₅ really is, for which only a predicted structure was used. The higher the heat at saturation, the less dissolves.", "With the P on Si, relaxing moves the nearest atoms: 6 Mn by 0.03 Å inwards; 6 Al by 0.03 Å outwards. The P stays on the site, and as nearest neighbours has 6 Mn at 2.41 Å and 6 Al at 2.69 Å. By the cell's stress and the host's bulk modulus, each atom of P would shrink the crystal by 2.9 Å³, or 20% of a mean atom's volume. The P has next to no moment. It changes the crystal's net moment by +0.15 μB.", "On Al1 the P would change the volume by −4.4 Å³, and has 2 Mn at 2.30 Å and 10 Al at 2.62 to 3.05 Å. On Al2 it would change the volume by −0.8 Å³, and has 3 Mn at 2.43 to 2.47 Å, 1 Si at 2.46 Å and 9 Al at 2.69 to 3.25 Å. On Mn it would change the volume by +2.0 Å³, and has 2 Mn at 2.33 Å, 2 Si at 2.41 Å and 8 Al at 2.68 to 2.78 Å.", "No site between the atoms was calculated. Each cell was relaxed again after the P had been pushed 0.3 Å off its place, so that no symmetry could hold it. That gained no more than 0.02 eV. A lower form may still have been missed. Zero-point motion and the entropy of vibrations are left out."]}, "run_times": {"this_property": ["Choice of a supercell: 2 s on 16 vCPUs (AMD EPYC).", "r²SCAN single point (26 atoms, 525 k-points, spin-polarised): 10 s on one H100 GPU.", "r²SCAN single point, 6 runs (spin-polarised): from 1.8 min to 8.4 min (both of those: 78 atoms, 175 k-points) on 16 vCPUs (AMD EPYC), summing to 28 min.", "r²SCAN relaxation in a fixed cell, 12 runs (78 atoms, 3×3×3 k-mesh, spin-polarised): from 44 s (4 steps) to 3.9 min (6 steps) on 16 vCPUs, summing to 27 min.", "Together these used 15 vCPU-hours and 10 s of an H100.", "Its runs, timed or not, include those on the perfect crystal, but not any shared ones behind its elements' energies and its competing phases."]}}